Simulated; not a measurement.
{"formula": "MnS", "space_group": "Fm-3m", "property": "the elastic constants, and the bulk, shear and Young's moduli, in a hybrid", "method": {"name": "small strains in a hybrid, starting from the crystal as relaxed in r²SCAN0", "program": "dft", "run_in": "r²SCAN0", "as_run": ["The DFT code strained the relaxed crystal in r²SCAN0. Its stresses aren't corrected for its coarse k-mesh, since r²SCAN may not hold this insulator's state."], "in_general": "The crystal is strained slightly along each independent direction, in the hybrid that relaxed it and its own magnetic order. Each cell's atoms are relaxed on a coarse k-mesh, and r²SCAN's change of stress on a fine one corrects for that, except in a magnetic or correlated insulator, or where a strain nearly closes r²SCAN's gap. The moduli are Hill's means at 0 K. The DFT code relaxes the crystal and each strained cell's atoms, and gives the stresses. Our own scripts combine them and fit the constants."}, "caution": "Some of these results are doubtful; see the notes after them.", "structure": {"cell": {"a": 5.218}, "sites": [["Mn", "4a", 0, 0, 0], ["S", "4b", 0.5, 0.5, 0.5]], "relaxed_in": "r²SCAN0", "starting_structure": "a measured one from the Crystallography Open Database"}, "values": {"bulk_modulus_in_GPa": 86, "shear_modulus_in_GPa": 50, "Young's_modulus_in_GPa": 126}, "notes_on_the_results": {"notes": ["The DFT code strained the relaxed crystal in r²SCAN0. Its stresses aren't corrected for its coarse k-mesh, since r²SCAN may not hold this insulator's state.", "Elastic constants in GPa (atoms relaxed under strains of about 1%, averaged over magnetic domains): C₁₁ = 154, C₁₂ = 52.5, C₄₄ = 49.8.", "A polycrystal, by Hill's mean: bulk modulus 86.2 GPa, shear modulus 50.1 GPa, Young's modulus 126 GPa, Poisson's ratio 0.26."]}, "run_times": {"this_calculation": ["r²SCAN0 relaxation in a fixed cell for the elastic constants, 5 runs (4 atoms, 64 k-points, spin-polarised, 1 step): 17 to 43 s each on 16 vCPUs, summing to 2.6 min."]}}